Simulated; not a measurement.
{"formula": "GdB3O6", "space_group": "C2/c", "property": "surface energy and band edges", "of": {"face": "(0 1 0)", "termination": "2 B, with 2 O at 0.22 Å beneath it as cut"}, "method": {"name": "r²SCAN on a slab, with HSE06 for the band edges that are marked so", "program": "dft", "known_error": "Magnets with a gap are untested, and on ten faces of other crystals ionisation energies were on average 0.8 eV too low in r²SCAN and 0.4 eV off in HSE06, and up to 1.7 and 1.1 too low."}, "notes": ["The slab was started in the crystal's magnetic order, and no other was tried at the face.", "The band edges are the crystal's own, and leave out the face's states in the gap.", "The moments are sizes, for each element's outermost atoms, however deep those lie. Each is within a sphere whose radius is about 0.4 of its atom's shortest bond, so a change in that bond at the face changes the value by that alone.", "The cut breaks 8.2 B–O (1.33 Å) and 8.2 Gd–O (2.78 Å) bonds per nm², for the two new faces together.", "The slab's atoms weren't shaken in DFT, so any distortion that orders the orbitals at the face may have been missed. In our tests with a U on six faces whose ions have a choice of orbitals, shaking lowered two surface energies, by 12 and 23%.", "The slab is bare and stoichiometric. A learned potential (PET-OMat, with Tb for Gd) chose its cut and starting positions, from which r²SCAN relaxed it, with its middle held. A reconstruction may have been missed.", "The remaining notes are on the crystal's structure and ground state.", "The gap in r²SCAN is typically 20 to 30% too narrow, by our tests.", "r²SCAN can choose the wrong magnetic order, or give one to a crystal that really has none."], "caution": "The crystal's structure or ground state is in some doubt; see the notes after the results.", "values": {"surface_energy_J_per_m2": 0.66, "ionisation_energy_eV": 7.56, "electron_affinity_eV": 3.08, "ionisation_energy_hse06_eV": 8.44, "electron_affinity_hse06_eV": 1.12, "gap_at_face_eV": 4.37, "filled_surface_states_above_valence_top_eV": 0.11, "tensile_surface_stress_averaged_over_directions_N_per_m": 0.7, "outer_atoms_move_out_from_slab_middle_A": {"B": -0.39}, "moment_within_spheres_of_topmost_atoms_μB": {"Gd": 6.88}, "their_moment_within_spheres_in_the_crystal_μB": {"Gd": 6.88}}, "structure": {"cell": {"a": 9.686, "b": 8.031, "c": 6.251, "beta": 126.31}, "sites": [["Gd", "4e", 0, 0.2021, 0.25], ["B", "4e", 0, 0.7794, 0.25], ["B", "8f", 0.2255, 0.4354, 0.0879], ["O", "8f", 0.1014, 0.3136, -0.0048], ["O", "8f", 0.1048, 0.1106, 0.7079], ["O", "8f", 0.2009, 0.408, 0.5046]], "relaxed_in": "r²SCAN", "starting_structure": "a measured one from the Crystallography Open Database", "slab": {"atoms": 100, "thickness_A": 20.1, "surface_cell": {"a": 6.25, "b": 7.82, "gamma": 93.8}}}, "ground_state": {"method": "r²SCAN", "program": "dft", "energy_above_hull_meV_per_atom": 2, "magnetic_order": "ferromagnetic", "kind_of_order_is_decided_in_this_method": false}, "notes_on_the_results": {"notes": ["Relaxing forms new B–O bonds of 1.35 Å in place of severed ones.", "The remaining notes are on the crystal's structure and ground state.", "The magnetic order is undecided, since the lowest states are too close to rank with confidence.", "The gap depends on the order: in r²SCAN and on the same k-points, another state, with opposed spins and no net moment, has a gap that is 0.08 eV wider."]}, "run_times": {"this_property": ["The learned potential PET-OMat, first guess at the structure, which DFT may not use (20 atoms): 17 s on 4 vCPUs (AMD EPYC).", "The learned potential PET-OMat, screening and relaxations of candidate slabs, 3 runs (at most 96 atoms): from 3.3 min (1 face) to 9.3 min (12 faces) on 16 vCPUs (Intel Xeon), summing to 17 min.", "r²SCAN relaxation in a fixed cell, 6 runs (spin-polarised, cell with vacuum): from 58 s (60 atoms, 9 k-points, 9 steps) to 2.6 min (100 atoms, 9 k-points, 8 steps) on 16 vCPUs (Intel Xeon), summing to 9.3 min.", "r²SCAN single point, 12 runs (spin-polarised): from 10 s (20 atoms, 80 k-points) to 2.1 min (100 atoms, 16 k-points, cell with vacuum) on 16 vCPUs (Intel Xeon), summing to 9.5 min.", "r²SCAN single point with band energies, 3 runs (spin-polarised, cell with vacuum): from 2.8 min (120 atoms, 9 k-points, bands at 16 k-points) to 4.3 min (100 atoms, 16 k-points, bands at 20 k-points) on 16 vCPUs (Intel Xeon), summing to 10 min.", "r²SCAN single point with band energies, 2 runs (20 atoms, bands at 1 k-point, spin-polarised): 14 s (3×3×3 k-mesh) and 21 s (45 k-points) on 4 vCPUs (Intel Xeon).", "HSE06 single point with band energies (20 atoms, 3×3×3 k-mesh, bands at 3 k-points, spin-polarised): 29 s on 16 vCPUs (Intel Xeon).", "HSE06 single point, 3 runs (4 k-points, spin-polarised, cell with vacuum): from 2.3 min (60 atoms) to 4.5 min (80 atoms) on 16 vCPUs (Intel Xeon), summing to 9.3 min.", "Together these used 15 vCPU-hours.", "These runs were for 3 cuts of its faces together."]}}